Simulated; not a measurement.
{"formula": "AgZnF6", "space_group": "R-3", "property": "phonon spectrum", "method": {"name": "harmonic phonons by finite displacements in r²SCAN", "program": "The DFT code for the forces and phonopy 4.13 for the dynamical matrices, with our own scripts for the force constants, their interpolation and the sums", "known_error": "In our tests of r²SCAN on magnetic insulators, mostly with a U, the highest optical frequency at Γ, without any longitudinal shift, was typically 1% from the measured one and at worst 35% (17 crystals), and the entropy, which lacks the spins' part, up to 22% too low (4). Those tests had phonopy's usual interpolation, and not this one, which hasn't been tested against measurement. It's least sure for the softest sound waves, which it can make too stiff or too soft, and so for the displacements, above all in layers, chains or molecules."}, "notes": ["The force constants are from frozen waves at 8 distinct wavevectors, on a superlattice that is at least 9 Å across.", "Its magnetic state has less symmetry than its space group, as has any distortion that comes with it, which can split modes, and where it makes two kinds of one named point, the softer is listed.", "The LO–TO splitting is from Born charges and ε∞ found by perturbation theory with PBEsol+U, on the crystal as relaxed in PBEsol+U, with a U of 5 eV on Ag, so the longitudinal modes and the highest frequency are less sure than the rest.", "The optical frequencies at Γ are without the shift of the longitudinal modes.", "On a superlattice under 10 Å across the displacements may be off by 5% or more, since it has few of the long waves on which they rest.", "The sums over the modes are given whether or not the crystal survives to each temperature, and leave out anharmonicity, thermal expansion and the spins' part.", "An instability between the calculated wavevectors could be missed, as could a weak one to a uniform strain.", "The Debye temperature is that of a Debye spectrum with the same mean frequency, and can lie far from the usual one, which rests on the sound waves.", "Wavevectors q are in the reciprocal axes of the conventional cell.", "The remaining notes are on the crystal's structure and ground state.", "r²SCAN can choose the wrong magnetic order, or give one to a crystal that really has none."], "caution": "The crystal's structure or ground state is in some doubt; see the notes after the results.", "structure": {"cell": {"a": 5.055, "c": 13.852}, "sites": [["Ag", "3a", 0, 0, 0], ["Zn", "3b", 0, 0, 0.5], ["F", "18f", 0, 0.3606, 0.2494]], "relaxed_in": "r²SCAN", "starting_structure": "a calculated one from the Alexandria database"}, "values": {"has_imaginary_modes": false, "highest_frequency_cm-1": 591, "optical_frequencies_at_gamma_cm-1": [121, 130, 146, 164, 166, 180, 198, 201, 220, 226, 228, 253, 296, 309, 317, 327, 388, 490, 491, 556, 566], "highest_longitudinal_frequency_at_gamma_cm-1": 585, "frequencies_at_zone_boundary_cm-1": {"q = (0, 1/2, 1)": [60, 63, 98, 110, 116, 141, 159, 162, 164, 195, 204, 214, 224, 235, 237, 291, 306, 307, 349, 413, 463, 488, 558, 570], "q = (1/2, 0, 1/2)": [86, 93, 99, 99, 112, 128, 141, 178, 178, 189, 197, 243, 243, 250, 266, 270, 289, 295, 366, 434, 464, 490, 543, 587], "q = (0, 0, 3/2)": [89, 94, 99, 101, 126, 131, 148, 163, 172, 195, 207, 218, 243, 268, 268, 269, 273, 284, 369, 432, 463, 484, 539, 591]}, "dispersion_cm-1": {"(ζ, 0, 0)": {"ζ = 0": [0, 0, 0, 121, 130, 147, 165, 168, 193, 198, 202, 220, 226, 228, 253, 297, 310, 317, 330, 388, 490, 492, 563, 576], "ζ = 3/8*": [66, 67, 95, 111, 119, 140, 156, 164, 172, 192, 218, 221, 225, 256, 262, 273, 290, 315, 363, 410, 470, 491, 549, 581], "ζ = 3/4*": [55, 88, 103, 115, 127, 134, 146, 162, 181, 189, 205, 219, 240, 256, 260, 264, 286, 309, 353, 440, 460, 486, 554, 573], "ζ = 9/8*": [61, 71, 100, 114, 121, 139, 156, 163, 168, 197, 206, 219, 236, 248, 267, 273, 286, 307, 370, 412, 470, 487, 549, 585], "ζ = 3/2": [62, 69, 94, 112, 134, 148, 151, 160, 164, 182, 186, 219, 232, 234, 248, 295, 312, 335, 373, 414, 455, 490, 561, 572]}, "(ζ, ζ, 0)": {"ζ = 0": [0, 0, 0, 121, 130, 148, 166, 166, 190, 198, 202, 220, 226, 228, 253, 297, 312, 317, 330, 388, 490, 498, 566, 568], "ζ = 1/6*": [38, 67, 71, 114, 128, 150, 158, 165, 172, 195, 215, 216, 230, 252, 255, 281, 298, 305, 347, 412, 478, 493, 564, 568], "ζ = 1/4*": [56, 92, 98, 108, 123, 131, 156, 158, 178, 193, 208, 217, 236, 259, 265, 275, 281, 305, 359, 428, 461, 490, 563, 570], "ζ = 1/3*": [70, 88, 99, 109, 123, 131, 154, 158, 177, 188, 201, 216, 236, 253, 256, 277, 299, 306, 361, 439, 449, 487, 561, 572], "ζ = 1/2": [63, 67, 92, 111, 126, 153, 155, 163, 171, 180, 186, 220, 222, 238, 254, 291, 314, 333, 337, 430, 451, 489, 559, 574]}, "(0, 0, ζ)": {"ζ = 0": [0, 0, 0, 121, 130, 146, 165, 175, 188, 198, 201, 220, 226, 228, 253, 296, 309, 317, 327, 388, 490, 498, 560, 576], "ζ = 3/8*": [25, 28, 38, 121, 129, 147, 163, 173, 180, 201, 205, 220, 227, 231, 254, 293, 301, 314, 335, 395, 488, 496, 557, 578], "ζ = 3/4*": [49, 54, 73, 117, 125, 147, 157, 166, 177, 203, 206, 220, 234, 242, 257, 285, 290, 303, 351, 409, 481, 490, 550, 583], "ζ = 9/8*": [72, 79, 102, 109, 116, 142, 152, 162, 174, 199, 206, 218, 241, 257, 262, 276, 280, 292, 364, 424, 470, 486, 543, 589], "ζ = 3/2": [89, 94, 99, 101, 126, 131, 148, 163, 172, 195, 207, 218, 243, 268, 268, 269, 273, 284, 369, 432, 463, 484, 539, 591]}}, "density_of_states": {"bin_width_cm-1": 40, "percent_of_modes": [1, 6, 11, 13, 12, 12, 11, 8, 4, 2, 4, 4, 5, 4, 5]}, "mean_frequency_cm-1": 258, "mean_frequency_by_element_cm-1": {"Ag": 232, "Zn": 192, "F": 273}, "debye_temperature_of_the_mean_frequency_K": 495, "widest_gap_cm-1": 26, "branch_groups": [{"branches": 19, "range_cm-1": [0, 381], "kinetic_energy_percent": {"F": 72, "Zn": 15, "Ag": 13}}, {"branches": 3, "range_cm-1": [388, 513], "kinetic_energy_percent": {"F": 91}}, {"branches": 2, "range_cm-1": [539, 591], "kinetic_energy_percent": {"F": 77, "Ag": 23}}], "zero_point_energy_meV_per_atom": 48.0, "vibrational_free_energy_meV_per_atom": {"50 K": 48, "100 K": 45, "200 K": 32, "298 K": 10, "600 K": -99, "1000 K": -300}, "vibrational_entropy_J_per_K_mol_atoms": {"50 K": 2.1, "100 K": 7.4, "200 K": 17.8, "298 K": 25.8, "600 K": 41.8, "1000 K": 54.2}, "isochoric_heat_capacity_J_per_K_mol_atoms": {"50 K": 4.5, "100 K": 11.3, "200 K": 18.5, "298 K": 21.4, "600 K": 23.9, "1000 K": 24.6}, "isochoric_specific_heat_at_298_K_J_per_g_K": 0.597, "mean_on_site_force_constant_N_per_m": {"Ag": 537, "Zn": 183, "F": 107}, "rms_displacement_along_one_axis_at_298_K_Å": {"Ag": 0.086, "Zn": 0.096, "F": 0.125}, "rms_displacement_along_one_axis_at_0_K_Å": {"Ag": 0.035, "Zn": 0.043, "F": 0.067}, "rms_displacement_by_axis_at_298_K_Å": {"Ag": {"c": 0.082, "perpendicular to c": 0.088}, "Zn": {"c": 0.09, "perpendicular to c": 0.099}, "F": {"c": 0.128, "perpendicular to c": 0.123}}}, "ground_state": {"method": "r²SCAN", "program": "dft", "energy_above_hull_meV_per_atom": 2, "magnetic_order": "antiferromagnetic"}, "notes_on_the_results": {"notes": ["For the interpolation, each force constant, apart from the dipoles' part, which is summed by Ewald's method, is shared among its pair's periodic images, with weights that fall as the seventh power of their distance, and the shares are then adjusted to meet Born and Huang's conditions of rotational invariance and zero stress. That leaves the modes at the superlattice's own wavevectors as they were calculated.", "The zone's boundary is listed only where a wave doubles the cell. The softest mode there has 42% of its kinetic energy on Ag, 30% on F and 29% on Zn.", "The forces are those of its calculated antiferromagnetic order at 0 K.", "The dispersion's lines are in the reciprocal axes of the conventional cell, and run from Γ up to the wave that doubles the primitive cell. A point with * is interpolated, which is least sure for the lowest branches, and can make a real mode imaginary, or an imaginary one real. At ζ = 0 the longitudinal modes have their shift for that direction. On a superlattice under 10 Å across, a low mode with * can be off by half or more, as one was in our test of HfVGe. The moments make some equivalent directions unlike. Each line is only one of those, and its indices don't say which.", "The remaining notes are on the crystal's structure and ground state.", "In its magnetic order, a distortion strains the crystal by up to 2.1% and shifts atoms by up to 0.07 Å, which is averaged out in the structure that is given.", "Without a U, the gap in r²SCAN of a compound with moments on an open d shell can be several times too narrow."]}, "run_times": {"this_property": ["r²SCAN single point, 124 runs (spin-polarised): from 15 s (16 atoms, 320 k-points) to 1.9 min (32 atoms, 160 k-points) on 16 vCPUs, summing to 1.9 h.", "PBEsol+U single point, 12 runs (16 atoms, spin-polarised): from 8 s (24 k-points, light settings) to 17 s (48 k-points) on 4 vCPUs (AMD EPYC), summing to 2.5 min.", "PBEsol+U single point, 2 runs (16 atoms, 192 k-points, spin-polarised): 15 to 18 s each on 16 vCPUs (AMD EPYC).", "PBEsol+U search for the lowest filling of the orbitals, 2 runs (16 atoms, spin-polarised, light settings): 6 s (12 k-points) and 11 s (18 k-points) on 4 vCPUs (AMD EPYC).", "PBEsol+U relaxation (16 atoms, 90 k-points, spin-polarised, 10 steps): 23 s on 16 vCPUs (AMD EPYC).", "PBEsol+U single point with band energies, 3 runs (16 atoms, 192 k-points, spin-polarised): from 14 s (bands at 15 k-points) to 33 s (bands at 305 k-points) on 16 vCPUs, summing to 67 s.", "PBEsol+U DFPT permittivity and Born charges with their ground state (16 atoms, 192 k-points, further k-points of its own for the field's response, spin-polarised): 2.8 min on 16 vCPUs (AMD EPYC).", "phonopy, phonon spectrum and thermal properties from given force constants (8 atoms): 5 s on 4 vCPUs (AMD EPYC).", "phonopy, phonon spectrum and thermal properties from given force constants (8 atoms): 32 s on 1 vCPU (Intel Xeon).", "phonopy, phonon density of states from given force constants (8 atoms): 14 s on 1 vCPU (Intel Xeon).", "phonopy, phonon dispersion from given force constants (8 atoms): 1 s on 1 vCPU (Intel Xeon).", "Together these used 32 vCPU-hours."]}}